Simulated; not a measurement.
{"formula": "Ba(PF6)F", "space_group": "P-1", "property": "point defect", "of": {"defect": "interstitial Cu"}, "method": {"name": "r²SCAN supercell at one k-point, searched from several starting structures in PBEsol, corrected for its size, and set against HSE06's band edges", "program": "VASP 6.6.1, with our DFT code for the band edges and the permittivity, and pydefect 0.10.1 for the correction"}, "notes": ["Charges from +3 to −1 were calculated, in a supercell of 90 atoms whose images lie 10.7 Å apart. There, at one mean-value k-point, away from Γ, VASP relaxed ten defect structures with PBEsol, and then, with r²SCAN, the best at each charge that the defect held. A relaxation stops, often at its first step in the second functional, once it is predicted to gain under 4 meV more in the first or 8 meV in the second, and that gain is counted. One that runs out of steps may have up to 50 meV left. The size correction (after Kumagai and Oba) uses a static permittivity of 6.5 to 7.9 by axis.", "Each charge's spin was chosen at a k-point that splits degenerate levels, and in PBEsol unless another came close there, so a higher one may be the true one. Only its likeliest places were calculated, so a lower one may have been missed. Only the nearest neighbours are listed, so longer bonds may be left out.", "The remaining notes are on the crystal's structure and ground state.", "The gap of a halide in r²SCAN is typically 25 to 35% too narrow, by our tests."], "caution": "Some of these results are doubtful; see the notes after them.", "structure": {"cell": {"a": 4.705, "b": 7.306, "c": 7.516, "alpha": 106.23, "beta": 102.12, "gamma": 90.3}, "sites": [["Ba", "2i", 0.1691, 0.3317, 0.2772], ["P", "2i", 0.3576, 0.1907, 0.7951], ["F", "2i", 0.1096, 0.0691, 0.8459], ["F", "2i", 0.1492, 0.1808, 0.5941], ["F", "2i", 0.2149, 0.386, 0.8942], ["F", "2i", 0.2837, 0.5905, 0.5946], ["F", "2i", 0.3951, 0.6865, 0.2478], ["F", "2i", 0.4367, 0.7954, 0.9973], ["F", "2i", 0.5048, 0.0045, 0.2964]], "relaxed_in": "r²SCAN", "starting_structure": "a guess, made by putting other elements into another crystal's structure, and relaxing or resizing it with learned potentials"}, "values": {"stable_charges": null, "transition_levels": null, "formation_energy_with_fermi_level_at_valence_band_top_eV": null, "formation_energy_with_fermi_level_in_mid_gap_eV": null}, "ground_state": {"method": "r²SCAN", "program": "our DFT code", "energy_above_hull_meV_per_atom": 0, "magnetic_order": "none"}, "notes_on_the_results": {"notes": ["The band edges are HSE06's, by our DFT code, 8.7 eV apart. Aligned by the mean electrostatic potential, HSE06's valence-band top lies 1.01 eV below r²SCAN's, and its conduction-band bottom 0.45 eV above r²SCAN's, whose gap is 7.22 eV with the supercell's settings. Unless it is said below, a deep level stays put while those edges move, so its depth changes by that edge's shift.", "The defect's levels aren't settled, since at a charge of +3 a run didn't finish or didn't settle.", "The study goes on without counting those runs of the defect, so none of the numbers below is settled. That leaves no calculated state at a charge of +3, though one there may be stable. It may lie far lower, so any formation energy below may be far too high, and any charge beyond those that were calculated is a guess. As the Fermi level rises through the gap, the defect's charge goes from +2 to +1, then −1. (+2/+1) lies 2.30 eV above the valence-band top and 6.38 eV below the conduction-band bottom. (+1/−1) lies 5.08 eV above the valence-band top and 3.61 eV below the conduction-band bottom. It takes more than one electron at once (negative U), and there the charge 0 lies 0.59 eV higher.", "At a charge of +1, it has 5 F at 1.96 to 2.33 Å. At a charge of +2, with one unpaired electron and 78% of the atoms' spin on one Cu, it has 5 F at 1.82 to 2.12 Å. At a charge of −1, it has 2 F at 1.89 to 1.94 Å and 1 P at 2.02 Å, and 3 F atoms have moved 1.1 to 1.2 Å off their sites.", "Formation energy, not settled: 2.49 eV with the Fermi level in mid-gap (−4.16 eV at the valence-band top and −0.39 eV at the conduction-band bottom), under the conditions of growth that favour the defect most, with a chemical potential, counted from the element at 0 K, of 0.00 eV for Cu, in equilibrium with elemental Cu. Where the energy is below zero, the defect would form until it had moved the Fermi level.", "At a charge of +2 the defect can capture an electron from the conduction-band bottom, which frees 6.38 eV. Its luminescence isn't settled, since its levels aren't, so these numbers are only for information. The atoms then move, by 4.5 amu^½ Å in mass-weighted distance, and give 1.80 eV to phonons, so the emission peaks at 4.59 eV. Of that relaxation, 0.64 eV is the correction for the cell's size, mostly for the ions' polarisation beyond it. The motion and its forces are only those within the cell. By the forces that set off that motion, the phonons' mean energy is 61 meV, and so the Huang–Rhys factor is 29. That makes the band 0.78 eV wide at half its height in the cold, and 0.86 eV at 300 K. The two states' parabolas cross 2.9 eV up, which is the classical barrier to capture without light. Any error in HSE06's gap passes into these energies.", "At a charge of +3 and +1 at least one starting structure didn't settle, or rearranged the whole cell, and is left out. Where Cu has a partly filled d or f shell, its levels are less sure, since r²SCAN misplaces such a shell."], "on_the_method": {"known_error": "This sort of defect wasn't checked systematically, but donors' levels deeper than 0.1 eV were 0.4 eV from measured ones on average, and anion vacancies' 0.6 eV; formation energies were 0.5 eV off for Schottky and Frenkel pairs, nearly all in halides, and a like calculation of neutral oxygen vacancies was 0.8 eV off."}}, "run_times": {"this_property": ["Our DFT code, r²SCAN single point (18 atoms, 45 k-points): 16 s on 4 vCPUs (Intel Xeon).", "Our DFT code, HSE06 single point (18 atoms, 24 k-points): 69 s on 16 vCPUs (Intel Xeon).", "Our DFT code, r²SCAN single point with band energies (18 atoms, 96 k-points, bands at 4 k-points): 17 s on 16 vCPUs (Intel Xeon).", "Our DFT code, r²SCAN DFPT Γ-point phonons, permittivity and Born charges with their ground state (18 atoms, 45 k-points, further k-points of its own for the field's response): 32 s on 16 vCPUs (AMD EPYC).", "pydefect, finite-size charge corrections, 12 runs: 2 to 3 s each on 4 vCPUs, summing to 30 s.", "Its runs, timed or not, include those on the perfect crystal, and any on an element, but not those behind its hull of competing phases."]}}